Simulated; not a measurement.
{"formula": "ZnGaAlO4", "space_group": "Imma", "property": "Raman spectrum", "method": {"name": "harmonic modes at Γ, from force constants, Born charges and Raman tensors by perturbation theory in r²SCAN, with Placzek's formula for a powder's areas at 532 nm and 300 K, off resonance", "program": "The DFT code, with our own scripts for the modes, their symmetries and their areas", "known_error": "In our tests on 40 insulators, half of 110 measured Raman lines were met within 1.4%, and nine in ten within 7%; the line of largest area was the one that is measured strongest in 8 of 10 crystals (whose spectra we took from memory), and no efficiency was set against a measured one."}, "notes": ["Strongest means of largest area. Widths aren't calculated, and a narrow line may stand taller.", "Only a few kinds of bond are examined in naming a mode's motion, so it may also stretch others.", "The remaining notes are on the crystal's structure and ground state.", "The gap in r²SCAN is typically 20 to 30% too narrow, by our tests."], "structure": {"cell": {"a": 5.76, "b": 5.835, "c": 8.22}, "sites": [["Zn", "4e", 0, 0.25, 0.6266], ["Ga", "4a", 0, 0, 0], ["Al", "4c", 0.25, 0.25, 0.25], ["O", "8h", 0, 0.0309, 0.2414], ["O", "8i", 0.2298, 0.25, 0.0176]], "relaxed_in": "r²SCAN", "starting_structure": "a calculated one from the Alexandria database"}, "values": {"lines_allowed_by_symmetry": 15, "strongest_line_cm-1": 632, "strongest_line_percent_of_area": 46, "strongest_line_efficiency_1e-9_per_cm_per_sr": 16, "total_efficiency_1e-9_per_cm_per_sr": 35, "lines": [{"frequency_cm-1": 184, "symmetry": "B3g", "area_percent_of_strongest": "<1", "kinetic_energy_and_motion": "Zn 94%"}, {"frequency_cm-1": 188, "symmetry": "Ag", "area_percent_of_strongest": 3, "kinetic_energy_and_motion": "Zn 94%"}, {"frequency_cm-1": 189, "symmetry": "B2g", "area_percent_of_strongest": "<1", "kinetic_energy_and_motion": "Zn 95%"}, {"frequency_cm-1": 338, "symmetry": "B3g", "area_percent_of_strongest": 2, "kinetic_energy_and_motion": "O 100%"}, {"frequency_cm-1": 345, "symmetry": "B1g", "area_percent_of_strongest": 8, "kinetic_energy_and_motion": "O 100%"}, {"frequency_cm-1": 355, "symmetry": "B2g", "area_percent_of_strongest": 3, "kinetic_energy_and_motion": "O 100%; stretches Al–O"}, {"frequency_cm-1": 393, "symmetry": "B1g", "area_percent_of_strongest": 3, "kinetic_energy_and_motion": "O 100%"}, {"frequency_cm-1": 394, "symmetry": "Ag", "area_percent_of_strongest": 8, "kinetic_energy_and_motion": "O 100%"}, {"frequency_cm-1": 475, "symmetry": "B3g", "area_percent_of_strongest": 8, "kinetic_energy_and_motion": "O 95%; stretches Zn–O"}, {"frequency_cm-1": 485, "symmetry": "Ag", "area_percent_of_strongest": 18, "kinetic_energy_and_motion": "O 95%; stretches Zn–O"}, {"frequency_cm-1": 490, "symmetry": "B2g", "area_percent_of_strongest": "<1", "kinetic_energy_and_motion": "O 96%; stretches Zn–O"}, {"frequency_cm-1": 630, "symmetry": "B3g", "area_percent_of_strongest": 42, "kinetic_energy_and_motion": "O 99%"}, {"frequency_cm-1": 632, "symmetry": "B2g", "area_percent_of_strongest": 4, "kinetic_energy_and_motion": "O 99%; stretches Al–O and Zn–O"}, {"frequency_cm-1": 632, "symmetry": "Ag", "area_percent_of_strongest": 100, "kinetic_energy_and_motion": "O 99%"}, {"frequency_cm-1": 741, "symmetry": "Ag", "area_percent_of_strongest": 16, "kinetic_energy_and_motion": "O 100%; stretches Zn–O"}], "optical_modes_by_where_symmetry_allows_them": {"Raman": "5Ag + 2B1g + 4B2g + 4B3g", "infrared": "8B1u + 6B2u + 6B3u", "neither Raman nor infrared": "4Au"}, "mean_electronic_permittivity": 3.53}, "ground_state": {"method": "r²SCAN", "program": "dft", "energy_above_hull_meV_per_atom": 8, "magnetic_order": "none"}, "notes_on_the_results": {"notes": ["In the vibration at 632 cm⁻¹, with the largest move of an atom taken as 0.1 Å, the first-order changes of length include +0.03 to +0.06 Å for Al–O (1.91 to 1.93 Å long), −0.07 to +0.06 Å for Zn–O (1.96 to 1.97 Å long) and −0.06 to −0.04 Å for Ga–O (1.98 to 1.99 Å long).", "For the three strongest lines, the sites with at least 15% of the kinetic energy are: O1 (52%) and O2 (48%) in the Ag line at 632 cm⁻¹; O1 (50%) and O2 (49%) in the B3g line at 630 cm⁻¹; O2 (53%) and O1 (42%) in the Ag line at 485 cm⁻¹. An element's sites are numbered in the structure's order.", "A separate calculation of its harmonic spectrum, by frozen waves, found no imaginary mode at its own wavevectors."]}, "run_times": {"this_property": ["r²SCAN DFPT Γ-point phonons, permittivity and Born charges with their ground state (14 atoms, 4×4×4 k-mesh, further k-points of its own for the field's response): 63 s on 4 vCPUs (Intel Xeon 6975P-C).", "r²SCAN DFPT Raman tensors and χ⁽²⁾ with their ground state (14 atoms, 3×3×3 k-mesh, 4×4×4 k-mesh for the density and further k-points of its own for the field's response): 54 s on 16 vCPUs (AMD EPYC).", "Together these used 19 vCPU-minutes."]}}